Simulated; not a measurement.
{"formula": "Sc2IrAgGa4", "space_group": "Amm2", "property": "optical response and colour of a metal", "method": {"name": "r²SCAN", "program": "our DFT code", "known_error": "In our tests on 21 metals, its reflectance near 633 nm missed the measured one by 4 percentage points in the median, but by 19 to 28 in copper, TiN and AuAl₂, and in an earlier test by 38 in VN."}, "notes": ["The spectrum is that of independent particles, without local fields or spin–orbit coupling. The free electrons' damping isn't calculated, but taken as 0.1 eV. The transitions between bands are smeared by 0.1 eV, and their lifetimes, which would smooth peaks and dips, are left out.", "A reflectance is a flat surface's at normal incidence, and the colour is that of its mirror reflection in daylight. They and ε are means over polarisations. The film is free-standing and has that mean ε, and the sunlight is AM1.5G. The sphere is far smaller than the wavelength, and a value for a range is a mean over photon energy.", "The lowest plasmon is taken as the first energy at which ε₁ rises through zero with an ε₂ under 2, or under 5 if that zero is sharp. The strongest peak of energy loss can lie far higher. Over 8 eV ε₁ often grazes zero, so the plasmon can be many eV wide, and another zero could have counted. Its energy hasn't been tested against measurement."], "values": {"unscreened_plasma_energy_of_free_electrons_eV": 3.75, "least_unscreened_plasma_energy_over_polarisations_eV": 3.01, "polarisation_of_plasmon_and_onset": "along b", "lowest_plasmon_eV": 14.71, "interband_onset_eV": null, "reflectance_percent": {"450 nm": 50, "550 nm": 49, "633 nm": 53, "650 nm": 53}, "permittivity_at_633_nm": {"ε1": 1.4, "ε2": 21}, "interband_ε2": {"0.5 eV": 44, "0.75 eV": 28, "1 eV": 25, "1.25 eV": 29, "1.5 eV": 25, "2 eV": 20, "3 eV": 14, "5 eV": 8.8}, "colour_CIELAB": {"L*": 76, "a*": 3, "b*": 1, "C*": 3}, "sunlight_absorbed_by_an_opaque_piece_percent": 45, "daylight_through_a_10_nm_film_percent": 25, "width_of_hyperbolic_range_eV": 0.0, "absorption_of_a_small_sphere_in_water_um2_per_um3": {"400 to 700 nm": 14, "700 to 1350 nm": 5.3}, "mean_interband_ε2_from_800_to_2500_nm": 29}, "structure": {"cell": {"a": 6.511, "b": 4.248, "c": 9.866}, "sites": [["Sc", "2a", 0, 0, 0], ["Sc", "2b", 0.5, 0, 0.168], ["Ir", "2a", 0, 0, 0.2849], ["Ag", "2b", 0.5, 0, 0.8799], ["Ga", "4c", 0.1965, 0, 0.7083], ["Ga", "4c", 0.2957, 0, 0.4546]], "relaxed_in": "r²SCAN", "starting_structure": "a calculated one from the Open Quantum Materials Database"}, "ground_state": {"method": "r²SCAN", "program": "our DFT code", "energy_above_hull_meV_per_atom": 72, "magnetic_order": "none"}, "repeats": [{"of": "a metal's optical spectrum", "report": ["Where the record gives no value, any figure that this repeat has for it isn't a value either.", "Optical spectrum by independent particles, in VASP with r²SCAN, on the structure that r²SCAN relaxed in our DFT code, without local fields or spin–orbit coupling. It takes from our DFT code what the highest bands add to ε₁. The free electrons' damping isn't calculated, but taken as 0.1 eV. VASP smears the transitions by 0.25 eV, against 0.1 in our DFT code, so more of the lowest ones' absorption can show at 0.5 eV.", "The free electrons' plasma energy is 3.69 eV (2.8 along a, 4.5 along b and 3.5 along c). The plasmon is given for light polarised along b, where the crystal conducts best. That polarisation's ε₁ first rises through zero at 1.30 eV, but with an ε₂ of 20 that is too damped to count as a plasmon. The lowest zero that is sharp, or has little loss, is the plasmon at 14.70 eV.", "The transitions between bands give a mean ε₂ of 46 at 0.5 eV, 27 at 1 eV, 20 at 2 eV, 15 at 3 eV and 9.1 at 5 eV. For light polarised along b, their ε₂ is already over 1 at 0.3 eV, the lowest energy that is looked at, so no onset is given. A clear window, in which it stays under 1 just above the plasmon, is looked for only where the plasmon lies under 5 eV.", "At 633 nm (1.96 eV) the mean ε is 2.2 + 21i, which carries no surface plasmon at this wavelength, so that the quality −ε₁/ε₂ counts as 0, and a flat surface reflects 52%, as a mean over polarisations. By axis it reflects 56% along a, 50% along b and 50% along c, a contrast of 7 points by the unrounded values.", "It reflects 49% at 450 nm, 50% at 550 nm and 52% at 650 nm. In daylight that is a lightness L* of 76, with a* = 2 (red is positive and green negative) and b* = 1 (yellow is positive and blue negative), for a chroma of 2.", "An opaque piece absorbs 46% of sunlight (AM1.5G), and a free film 10 nm thick, with its ε averaged over directions, would pass 24% of daylight.", "A sphere of it in water, far smaller than the wavelength, has a cross-section for absorption, in μm² for each μm³, of 14 from 400 to 700 nm and 5.3 from 700 to 1350 nm, as means over photon energy. It has no strong, clear peak between 0.5 and 5 eV, but rises to 57 by 5 eV. The sphere's plasmon needs ε₁ near −3.5 and a small ε₂.", "From 800 to 2500 nm the transitions between bands give a mean ε₂ of 30. Within that range their ε₂ is 46 at 0.5 eV, 31 at 0.75 eV, 27 at 1 eV, 27 at 1.25 eV and 25 at 1.5 eV.", "From 2.72 eV to 4.02 eV, ε₁ is negative for one polarisation and positive for another, and that is the widest of several such stretches. But to count as hyperbolic it has to be larger in size than ε₂ in both, and no such range is 0.05 eV wide. Within that stretch it comes nearest at 3.42 eV, where ε is −2.6 + 14i along a, 4.4 + 15i along b and −0.63 + 13i along c.", "These values are from the mean of the spectra on several k-meshes, whose plasma energies are 3.6, 3.7 and 3.8 eV."]}], "notes_on_the_results": {"notes": ["The free electrons' plasma energy is 3.75 eV (3.0 along a, 4.6 along b and 3.4 along c). The plasmon is given for light polarised along b, where the crystal conducts best. That polarisation's ε₁ first rises through zero at 1.30 eV, but with an ε₂ of 20 that is too damped to count as a plasmon. The lowest zero that is sharp, or has little loss, is the plasmon at 14.71 eV.", "For light polarised along b, the ε₂ of the transitions between bands is already over 1 at 0.3 eV, the lowest energy that is looked at, so no onset is given. A clear window, in which it stays under 1 just above the plasmon, is looked for only where the plasmon lies under 5 eV.", "At 633 nm, depending on the polarisation, it reflects 57% along a, 51% along b and 51% along c, a contrast of 6 points.", "The absorption of a small sphere of it in water has no strong, clear peak between 0.5 and 5 eV, but rises to 60 μm² per μm³ by 5 eV. The sphere's plasmon needs ε₁ near −3.5 and a small ε₂.", "From 2.73 eV to 3.92 eV, ε₁ is negative for one polarisation and positive for another, and that is the widest of several such stretches. But to count as hyperbolic it has to be larger in size than ε₂ in both, and no such range is 0.05 eV wide. Within that stretch it comes nearest at 3.40 eV, where ε is −3.4 + 14i along a, 4.5 + 16i along b and −0.64 + 13i along c."]}, "run_times": {"this_property": ["Our DFT code, r²SCAN single point with independent-particle optics (8 atoms, 480 k-points, 240-point k-mesh for the optics, 112 bands, k·p interpolation between the k-points): 1.7 min on 4 vCPUs (AMD EPYC)."]}}